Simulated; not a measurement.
{"formula": "UP2O7", "space_group": "P1", "property": "electric field gradients and quadrupole couplings", "method": {"name": "r²SCAN+U (U = 1 eV on uranium)", "program": "dft", "known_error": "In our tests on 74 crystals, none a known magnet or with a U, 83 quadrupole couplings lay typically 10% from the measured ones, but small ones can be far off, and in four salts with nearly degenerate d orbitals Fe's Mössbauer splittings were mostly 1.6 to 3 times too large."}, "notes": ["The gradients are for atoms at rest. Vzz is the tensor's principal value of largest size. A coupling is the size of eQVzz/h, for the isotope's tabulated quadrupole moment Q (Stone, IAEA, INDC(NDS)-0833, 2021). A site's number counts its element's sites in the structure's order.", "Spin–orbit coupling is left out, which can move the gradients at and beside U. In our tests it moved some heavy elements' by next to nothing, and Bi's in Bi₂Se₃ by over half.", "The gradients are those of the magnetic state, whose order, uneven filling of the orbitals or slight distortion can give a site a gradient or an asymmetry that the structure's symmetry forbids. Where it makes a site's atoms differ, the largest is given. An NQR line leaves out the hyperfine field of that order, which would split it.", "The remaining notes are on the crystal's structure and ground state.", "The ground state's moments on uranium are the spins alone, without the orbital moments that spin–orbit coupling brings. The real moments on uranium, and their order, may be quite different, or they may vanish.", "In our tests on UO₂, CeO₂ and CeF₃, the gap in r²SCAN+U was about 1 to 3 eV too narrow (against the measured gaps in Chen and Kaltsoyannis, J. Phys. Chem. C 126, 11426, 2022; Lukens et al., Chemical Science, 2023; and Itoh et al., Journal of Luminescence, 2009).", "With spin–orbit coupling a gap in r²SCAN+U is usually too narrow, so it needn't be nearer the real one than the gap without.", "r²SCAN+U can choose the wrong magnetic order, or give one to a crystal that really has none."], "caution": "Some of these results are doubtful; see the notes after them.", "structure": {"cell": {"a": 8.863, "b": 8.692, "c": 8.685, "alpha": 89.96, "beta": 90.4, "gamma": 89.57}, "sites": [["U", "1a", 0, 0, 0], ["U", "1a", -0.033, 0.4707, 0.4957], ["U", "1a", 0.4682, 0.501, 0.9972], ["U", "1a", 0.5059, 0.9711, 0.5011], ["P", "1a", 0.0699, 0.5909, 0.0978], ["P", "1a", 0.1035, 0.0765, 0.4052], ["P", "1a", 0.3685, 0.5788, 0.5913], ["P", "1a", 0.3967, 0.0929, 0.8991], ["P", "1a", 0.6006, 0.8953, 0.0961], ["P", "1a", 0.5701, 0.3775, 0.3966], ["P", "1a", 0.8691, 0.3958, 0.8994], ["P", "1a", 0.9017, 0.8773, 0.6007], ["O", "1a", -0.0276, 0.5352, 0.9537], ["O", "1a", 0.0037, 0.5242, 0.2436], ["O", "1a", 0.0788, 0.078, 0.2326], ["O", "1a", 0.0578, 0.7647, 0.0905], ["O", "1a", 0.0455, 0.223, 0.4795], ["O", "1a", 0.2361, 0.0402, 0.9235], ["O", "1a", 0.2066, 0.5446, 0.5458], ["O", "1a", 0.2299, 0.5351, 0.072], ["O", "1a", 0.2661, 0.0413, 0.449], ["O", "1a", 0.4274, 0.7242, 0.5169], ["O", "1a", 0.4085, 0.2664, 0.9084], ["O", "1a", 0.3915, 0.5811, 0.7642], ["O", "1a", 0.464, 0.0264, 0.7533], ["O", "1a", 0.4923, 0.0334, 0.0441], ["O", "1a", 0.4672, 0.4357, 0.5348], ["O", "1a", 0.5432, 0.7478, 0.0246], ["O", "1a", 0.5012, 0.432, 0.2459], ["O", "1a", 0.5682, 0.2041, 0.4135], ["O", "1a", 0.5878, 0.8932, 0.2699], ["O", "1a", 0.7468, 0.9486, 0.5766], ["O", "1a", 0.709, 0.4364, 0.9457], ["O", "1a", 0.7581, 0.9359, 0.0431], ["O", "1a", 0.7264, 0.4425, 0.4215], ["O", "1a", 0.8882, 0.392, 0.7264], ["O", "1a", 0.9261, 0.249, 0.9746], ["O", "1a", 0.9712, 0.9256, 0.7528], ["O", "1a", 0.8995, 0.7044, 0.5802], ["O", "1a", 1.0066, -0.0653, 0.4644]], "relaxed_in": "r²SCAN+U (U = 1 eV on uranium)", "starting_structure": "a calculated one from the Materials Project"}, "values": {"sites": {"U1": {"Vzz_1e21_V_per_m2": null}, "U2": {"Vzz_1e21_V_per_m2": null}, "U3": {"Vzz_1e21_V_per_m2": null}, "U4": {"Vzz_1e21_V_per_m2": null}, "P1": {"Vzz_1e21_V_per_m2": 4.91, "asymmetry": 0.05}, "P2": {"Vzz_1e21_V_per_m2": 5.04, "asymmetry": 0.04}, "P3": {"Vzz_1e21_V_per_m2": 5.03, "asymmetry": 0.06}, "P4": {"Vzz_1e21_V_per_m2": 4.95, "asymmetry": 0.05}, "P5": {"Vzz_1e21_V_per_m2": 4.94, "asymmetry": 0.01}, "P6": {"Vzz_1e21_V_per_m2": 4.96, "asymmetry": 0.02}, "P7": {"Vzz_1e21_V_per_m2": 4.97, "asymmetry": 0.04}, "P8": {"Vzz_1e21_V_per_m2": 5.0, "asymmetry": 0.04}, "O1": {"Vzz_1e21_V_per_m2": 14.1, "asymmetry": 0.32, "Vzz_axis": "at 19° to its shortest bond (to P)", "isotope": "17O", "quadrupole_coupling_size_MHz": 8.74, "highest_NQR_line_MHz": 2.57}, "O2": {"Vzz_1e21_V_per_m2": 9.12, "asymmetry": 0.09, "Vzz_axis": "towards a neighbouring P", "isotope": "17O", "quadrupole_coupling_size_MHz": 5.65, "highest_NQR_line_MHz": 1.69}, "O3": {"Vzz_1e21_V_per_m2": 9.28, "asymmetry": 0.11, "Vzz_axis": "towards a neighbouring P", "isotope": "17O", "quadrupole_coupling_size_MHz": 5.75, "highest_NQR_line_MHz": 1.72}, "O4": {"Vzz_1e21_V_per_m2": 9.19, "asymmetry": 0.07, "Vzz_axis": "towards a neighbouring P", "isotope": "17O", "quadrupole_coupling_size_MHz": 5.69, "highest_NQR_line_MHz": 1.7}, "O5": {"Vzz_1e21_V_per_m2": 9.01, "asymmetry": 0.11, "Vzz_axis": "towards a neighbouring P", "isotope": "17O", "quadrupole_coupling_size_MHz": 5.58, "highest_NQR_line_MHz": 1.67}, "O6": {"Vzz_1e21_V_per_m2": 9.23, "asymmetry": 0.09, "Vzz_axis": "towards a neighbouring P", "isotope": "17O", "quadrupole_coupling_size_MHz": 5.71, "highest_NQR_line_MHz": 1.71}, "O7": {"Vzz_1e21_V_per_m2": 9.35, "asymmetry": 0.04, "Vzz_axis": "towards a neighbouring P", "isotope": "17O", "quadrupole_coupling_size_MHz": 5.79, "highest_NQR_line_MHz": 1.74}, "O8": {"Vzz_1e21_V_per_m2": 9.27, "asymmetry": 0.09, "Vzz_axis": "towards a neighbouring P", "isotope": "17O", "quadrupole_coupling_size_MHz": 5.74, "highest_NQR_line_MHz": 1.72}, "O9": {"Vzz_1e21_V_per_m2": 9.34, "asymmetry": 0.05, "Vzz_axis": "towards a neighbouring P", "isotope": "17O", "quadrupole_coupling_size_MHz": 5.78, "highest_NQR_line_MHz": 1.73}, "O10": {"Vzz_1e21_V_per_m2": 9.04, "asymmetry": 0.1, "Vzz_axis": "towards a neighbouring P", "isotope": "17O", "quadrupole_coupling_size_MHz": 5.59, "highest_NQR_line_MHz": 1.67}, "O11": {"Vzz_1e21_V_per_m2": 9.21, "asymmetry": 0.08, "Vzz_axis": "towards a neighbouring P", "isotope": "17O", "quadrupole_coupling_size_MHz": 5.7, "highest_NQR_line_MHz": 1.71}, "O12": {"Vzz_1e21_V_per_m2": 9.18, "asymmetry": 0.09, "Vzz_axis": "towards a neighbouring P", "isotope": "17O", "quadrupole_coupling_size_MHz": 5.68, "highest_NQR_line_MHz": 1.7}, "O13": {"Vzz_1e21_V_per_m2": 9.19, "asymmetry": 0.09, "Vzz_axis": "towards a neighbouring P", "isotope": "17O", "quadrupole_coupling_size_MHz": 5.69, "highest_NQR_line_MHz": 1.7}, "O14": {"Vzz_1e21_V_per_m2": 14.2, "asymmetry": 0.31, "Vzz_axis": "at 19° to its shortest bond (to P)", "isotope": "17O", "quadrupole_coupling_size_MHz": 8.77, "highest_NQR_line_MHz": 2.58}, "O15": {"Vzz_1e21_V_per_m2": 14.3, "asymmetry": 0.29, "Vzz_axis": "at 19° to its shortest bond (to P)", "isotope": "17O", "quadrupole_coupling_size_MHz": 8.85, "highest_NQR_line_MHz": 2.61}, "O16": {"Vzz_1e21_V_per_m2": 9.18, "asymmetry": 0.08, "Vzz_axis": "towards a neighbouring P", "isotope": "17O", "quadrupole_coupling_size_MHz": 5.68, "highest_NQR_line_MHz": 1.7}, "O17": {"Vzz_1e21_V_per_m2": 9.18, "asymmetry": 0.09, "Vzz_axis": "towards a neighbouring P", "isotope": "17O", "quadrupole_coupling_size_MHz": 5.68, "highest_NQR_line_MHz": 1.7}, "O18": {"Vzz_1e21_V_per_m2": 9.31, "asymmetry": 0.09, "Vzz_axis": "towards a neighbouring P", "isotope": "17O", "quadrupole_coupling_size_MHz": 5.77, "highest_NQR_line_MHz": 1.73}, "O19": {"Vzz_1e21_V_per_m2": 9.24, "asymmetry": 0.12, "Vzz_axis": "towards a neighbouring P", "isotope": "17O", "quadrupole_coupling_size_MHz": 5.72, "highest_NQR_line_MHz": 1.71}, "O20": {"Vzz_1e21_V_per_m2": 9.12, "asymmetry": 0.1, "Vzz_axis": "towards a neighbouring P", "isotope": "17O", "quadrupole_coupling_size_MHz": 5.65, "highest_NQR_line_MHz": 1.69}, "O21": {"Vzz_1e21_V_per_m2": 9.28, "asymmetry": 0.02, "Vzz_axis": "towards a neighbouring P", "isotope": "17O", "quadrupole_coupling_size_MHz": 5.75, "highest_NQR_line_MHz": 1.72}, "O22": {"Vzz_1e21_V_per_m2": 9.31, "asymmetry": 0.04, "Vzz_axis": "towards a neighbouring P", "isotope": "17O", "quadrupole_coupling_size_MHz": 5.76, "highest_NQR_line_MHz": 1.73}, "O23": {"Vzz_1e21_V_per_m2": 9.22, "asymmetry": 0.11, "Vzz_axis": "towards a neighbouring P", "isotope": "17O", "quadrupole_coupling_size_MHz": 5.71, "highest_NQR_line_MHz": 1.71}, "O24": {"Vzz_1e21_V_per_m2": 9.18, "asymmetry": 0.11, "Vzz_axis": "towards a neighbouring P", "isotope": "17O", "quadrupole_coupling_size_MHz": 5.68, "highest_NQR_line_MHz": 1.7}, "O25": {"Vzz_1e21_V_per_m2": 9.11, "asymmetry": 0.1, "Vzz_axis": "towards a neighbouring P", "isotope": "17O", "quadrupole_coupling_size_MHz": 5.64, "highest_NQR_line_MHz": 1.69}, "O26": {"Vzz_1e21_V_per_m2": 9.12, "asymmetry": 0.11, "Vzz_axis": "towards a neighbouring P", "isotope": "17O", "quadrupole_coupling_size_MHz": 5.65, "highest_NQR_line_MHz": 1.69}, "O27": {"Vzz_1e21_V_per_m2": 9.3, "asymmetry": 0.08, "Vzz_axis": "towards a neighbouring P", "isotope": "17O", "quadrupole_coupling_size_MHz": 5.76, "highest_NQR_line_MHz": 1.72}, "O28": {"Vzz_1e21_V_per_m2": 14.4, "asymmetry": 0.27, "Vzz_axis": "at 18° to its shortest bond (to P)", "isotope": "17O", "quadrupole_coupling_size_MHz": 8.92, "highest_NQR_line_MHz": 2.64}}}, "ground_state": {"method": "r²SCAN+U", "program": "dft", "energy_above_hull_meV_per_atom": 12, "magnetic_order": "ferromagnetic", "kind_of_order_is_decided_in_this_method": false}, "notes_on_the_results": {"notes": ["In 10²¹ V/m², Vzz comes out as −7.35 (asymmetry 0.56) at U1, −5.04 (asymmetry 0.88) at U2, +13.3 (asymmetry 0.79) at U3 and +7.02 (asymmetry 0.95) at U4. That isn't given as a value, since the f shell may be partly filled, and this calculation can't be relied on for which of its orbitals are filled.", "By Löwdin's projections, O14's p orbital along the axis of Vzz holds 1.48 electrons, and the two across it 1.82 each on average; O15's p orbital along the axis of Vzz holds 1.48 electrons, and the two across it 1.82 each on average; O28's p orbital along the axis of Vzz holds 1.48 electrons, and the two across it 1.82 each on average. These counts move charge from anions to cations, so they compare only between sites with like neighbours, and to about 0.03 electron. In our tests such counts followed large changes of a gradient, but not always those of about 10%.", "Where the asymmetry is near 1, Vzz's sign and axis say little.", "The remaining notes are on the crystal's structure and ground state.", "The crystal's relaxation moved far from the starting structure.", "The crystal lies 12 meV per atom above another structure of this formula, one from the Materials Project in space group Pna2_1.", "The magnetic order is undecided, since the lowest states are too close to rank with confidence.", "The gap depends on the order: in r²SCAN+U and on the same k-points, another state, with opposed spins and no net moment, has a gap that is 0.07 eV wider.", "The electrons with a U may settle in several states, and this is the lowest that a search found in this cell.", "The ground state's band edges weren't searched for again with spin–orbit coupling, so its gap with that may be too wide."]}, "run_times": {"this_property": ["r²SCAN+U single point with electric field gradients (40 atoms, 96 k-points, spin-polarised): 5.3 min on 16 vCPUs (AMD EPYC).", "r²SCAN+U single point (40 atoms, 96 k-points, spin-polarised): 8.6 min on 16 vCPUs (AMD EPYC).", "Together these used 3.7 vCPU-hours."]}}